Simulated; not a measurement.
{"formula": "La4O4Se3", "space_group": "Amm2", "property": "surface energy and band edges", "of": {"face": "(0 0 1)", "terminations": ["half a plane of Se, with La at 1.90 Å beneath it as cut", "half a plane of Se, with Se at 0.61 Å beneath it as cut"]}, "method": {"name": "r²SCAN on a slab", "program": "dft"}, "notes": ["The cut leaves half of one plane on each side, and a face that ends in a whole plane can have very different values.", "The cut breaks 17.0 La–Se (3.21 to 3.24 Å) and 5.7 Se–Se (2.49 to 3.10 Å) bonds per nm², for the two new faces together.", "The slab's two sides differ, so its energy and stress are their means, and any pair of numbers is in the order of the terminations.", "The slab is bare and stoichiometric. A learned potential (PET-OMat) chose its cut.", "The remaining notes are on the crystal's structure and ground state.", "The gap in r²SCAN is typically 20 to 30% too narrow, by our tests."], "caution": "Some of these results are doubtful; see the notes after them.", "values": {"mean_surface_energy_J_per_m2": null, "ionisation_energy_eV": null, "electron_affinity_eV": null}, "structure": {"cell": {"a": 8.57, "b": 4.107, "c": 13.242}, "sites": [["La", "2a", 0, 0, 0], ["La", "2b", 0.5, 0, 0.0174], ["La", "4c", 0.2368, 0, 0.6844], ["O", "2a", 0, 0, 0.5864], ["O", "2b", 0.5, 0, 0.6148], ["O", "4c", 0.2439, 0, 0.0892], ["Se", "2a", 0, 0, 0.3105], ["Se", "4c", 0.3549, 0, 0.3568]], "relaxed_in": "r²SCAN", "starting_structure": "a measured one from the Crystallography Open Database", "slab": {"atoms": 66, "thickness_A": 19.9, "surface_cell": {"a": 8.21, "b": 8.57, "gamma": 90.0}}}, "ground_state": {"method": "r²SCAN", "program": "dft", "energy_above_hull_meV_per_atom": 0, "magnetic_order": "none"}, "notes_on_the_results": {"notes": ["As cut, the slab has an electric field inside, from a polar cut or from charge that passes between its sides, and it wasn't relaxed. Another termination of this face needn't have one. Such a field tilts a slab's levels, and makes its energy depend on its thickness. So its figures are unreliable, and none is given as a value."], "on_the_method": {"known_error": "None applies, since it gives no value."}}, "run_times": {"this_property": ["The learned potential PET-OMat, first guess at the structure, which DFT may not use (11 atoms): 9 s on 4 vCPUs (Intel Xeon).", "The learned potential PET-OMat, screening and relaxations of candidate slabs, 4 runs (at most 128 atoms): from 69 s (1 face) to 2.8 min (13 faces) on 16 vCPUs, summing to 6.6 min.", "r²SCAN single point, 19 runs: from 27 s (33 atoms, 15 k-points, cell with vacuum) to 17 min (110 atoms, 28 k-points, cell with vacuum) on 16 vCPUs (AMD EPYC), summing to 47 min.", "r²SCAN single point, 10 runs: from 14 s (11 atoms, 45 k-points) to 60 s (55 atoms, 2 k-points, cell with vacuum) on 4 vCPUs (AMD EPYC), summing to 5.5 min.", "r²SCAN relaxation in a fixed cell, 4 runs (cell with vacuum): from 50 s (44 atoms, 8 k-points, 6 steps) to 2.2 min (66 atoms, 8 k-points, 9 steps) on 16 vCPUs (AMD EPYC), summing to 6.1 min.", "r²SCAN single point with band energies, 2 runs (cell with vacuum): 3.3 min (66 atoms, 10 k-points, bands at 21 k-points) and 4.1 min (88 atoms, 6 k-points, bands at 14 k-points) on 16 vCPUs (AMD EPYC).", "r²SCAN single point with band energies, 2 runs (11 atoms, bands at 1 k-point): 13 s (48 k-points) and 13 s (45 k-points) on 4 vCPUs (AMD EPYC).", "HSE06 single point with band energies (11 atoms, 48 k-points, bands at 2 k-points): 33 s on 16 vCPUs (AMD EPYC).", "HSE06 single point, 2 runs (cell with vacuum): 22 min (44 atoms, 3 k-points) and 27 min (55 atoms, 2 k-points) on 16 vCPUs (AMD EPYC).", "Together these used 31 vCPU-hours.", "These runs were for 7 cuts of its faces together."]}}